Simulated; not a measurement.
{"formula": "Cs2SrVI6", "space_group": "Fm-3m", "property": "magnetic ground state among collinear orders", "method": {"name": "r²SCAN+U+rVV10 (U = 1 eV on V)", "program": "dft", "known_error": "On oxides and halides with a U in our tests, it told rightly whether a magnet has a net moment or is an antiferromagnet in 158 of 184, missed measured ordered moments by 0.3 μB on average, and gave an order to 10 of 11 that really have none. Its competing phases and elements may have used any of our builds. Put on one zero, their energies agreed within 0.13 meV per atom in nine of ten, but about one magnetic run in fifty ended in another state."}, "notes": ["The moments are spins alone, and a site's is that within a sphere whose radius is about 0.4 of its atom's shortest bond.", "The values with spin–orbit coupling rest on a further run, with no atom moved and the spins started along c. All the others leave it out.", "In our tests on five chlorides and bromides, the gap in r²SCAN with a U was up to 1.5 eV too narrow."], "caution": "Some of these results are doubtful; see the notes after them.", "structure": {"cell": {"a": 12.048}, "sites": [["Cs", "8c", 0.25, 0.25, 0.25], ["Sr", "4a", 0, 0, 0], ["V", "4b", 0.5, 0.5, 0.5], ["I", "24e", 0.2635, 0, 0]], "relaxed_in": "r²SCAN+U+rVV10 (U = 1 eV on V)", "starting_structure": "a calculated one from the Alexandria database"}, "values": {"magnetic_order": "antiferromagnetic", "kind_of_order_is_decided_in_this_method": true, "net_moment_μB_per_formula_unit": 0.0, "site_moments_μB": {"V": [2.68, -2.68]}, "with_spin_orbit": {"sizes_of_spin_moments_μB": {"V": 2.68}}, "without_it_on_the_same_k_points": {"sizes_of_spin_moments_μB": {"V": 2.68}}, "list_of_orders": [{"order": "the ground state's order (spins opposed in 2/3 of the V–V pairs at 8.52 Å)", "energy_meV_per_magnetic_atom": -1.4}, {"order": "spins opposed in half of the V–V pairs at 8.52 Å", "energy_meV_per_magnetic_atom": -1.4}, {"order": "parallel spins", "energy_meV_per_magnetic_atom": 0}, {"order": "no moments", "energy_meV_per_magnetic_atom": 3356}]}, "ground_state": {"method": "r²SCAN+U+rVV10", "program": "dft", "energy_above_hull_meV_per_atom": 53}, "notes_on_the_results": {"notes": ["By their coarse meshes of k-points, the list's energies can be several meV off.", "Spins are opposed in 2/3 of the V–V pairs at 8.52 Å and in none at 12.05 Å. The spins form alternating (100) layers, 6.0 Å apart. With its spins parallel, the net moment is 3.00 μB per formula unit, which counts the spin outside the spheres too. The spins lie 8.5 Å or more apart and hardly couple, so they would be paramagnetic at all but the lowest temperatures.", "This is the lowest state found from four collinear starts. The list's distances and energies, per V, are from rougher runs with fewer k-points, on the structure relaxed from parallel spins. With the full k-points, and relaxed only where that promised a gain, this state lies 1.4 meV per V below parallel spins. Relaxing this order promised next to no gain, so its structure is the one to which the parallel start relaxed. In the list, the state at +3356 is a metal."]}}